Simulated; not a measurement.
{"formula": "Nb5W4", "space_group": "I4/mmm", "property": "orbital make-up of the electronic states", "method": {"name": "r²SCAN, with Löwdin's projections of the states", "program": "our DFT code", "known_error": "In our tests on 61 crystals, our DFT code and VASP agreed within 0.05 eV on a centre and 1 point on a share nine times in ten, but another choice of orbitals often changes a share by 10 to 60% of itself, and typically moves a centre by 0.1 eV, or by 0.3 for an early metal's d and 0.7 for a metal's p."}, "notes": ["Our DFT code projects the states on free atoms' orbitals, made orthogonal by Löwdin's method, and our own script averages over energy, so counts and shares are approximate.", "A shell's centre is the mean energy of the middle 80% of its filled states, over all its element's atoms, and its marks are the means around their 10% and 90% points. Its count includes its share of the bonds, so a formally empty shell has one too.", "Energies are from the Fermi level, and states are counted down to −17 eV. A shell may have gaps between its marks, so its centre is a mean and needn't be a level. Weight in a distant band can pull a mark far out, and the centre too.", "Densities of states are of both spins, and are converged to about 5%, except beside narrow peaks and in dips. Those at the Fermi level are averaged over about 0.1 eV, so beside a steep edge they take in its tail.", "The rest of the states lies in shells that aren't named, such as most elements' outer s, or in no orbital, as between the atoms. Most metals' empty p shells aren't projected on, so their neighbours' counts and shares take in part of that weight.", "These states are calculated without spin–orbit coupling, which would split W 5d."], "structure": {"cell": {"a": 9.732, "c": 3.221}, "sites": [["Nb", "2a", 0, 0, 0], ["Nb", "8i", 0.3278, 0, 0], ["W", "8h", 0.3311, 0.3311, 0]], "relaxed_in": "r²SCAN", "starting_structure": "a calculated one from the Alexandria database"}, "values": {"filled_shells": {"Nb 4d": {"electrons_per_atom": 4.2, "centre_eV": -1.98, "lower_mark_eV": -4.0, "upper_mark_eV": -0.4}, "W 5d": {"electrons_per_atom": 4.9, "centre_eV": -2.13, "lower_mark_eV": -4.0, "upper_mark_eV": -0.5}}, "states_at_the_fermi_level_per_eV_per_atom": 0.7, "mean_states_per_eV_per_atom_in_ranges_from_the_fermi_level": {"−1.5 to 0 eV": 1.24, "−0.3 to 0 eV": 0.95, "0 to 0.3 eV": 0.56, "0 to 1.5 eV": 0.46}, "shares_at_the_fermi_level_percent": {"Nb 4d": 51, "W 5d": 32, "the rest": 17}, "states_at_the_fermi_level_per_eV_per_atom_of_its_element": {"Nb 4d": 0.64, "W 5d": 0.51}}, "ground_state": {"method": "r²SCAN", "program": "our DFT code", "energy_above_hull_meV_per_atom": 14, "magnetic_order": "none"}, "notes_on_the_results": {"notes": ["Within 1.5 eV of the Fermi level the density of states, per eV and atom and averaged over about 0.1 eV, is highest (1.56) at −0.70 eV. It stays above half of that from −2.43 to −0.08 eV, which reaches beyond those 1.5 eV. Within 1.5 eV of the Fermi level it is lowest (0.36) at +0.55 eV."]}, "run_times": {"this_property": ["Our DFT code, r²SCAN single point with density of states (9 atoms, 12×12×12 k-mesh, 21×21×21 k-mesh for the density of states): 75 s on 16 vCPUs (AMD EPYC)."]}}